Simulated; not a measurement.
{"formula": "TiV2Al", "space_group": "F-43m", "property": "orbital make-up of the electronic states", "method": {"name": "r²SCAN, with Löwdin's projections of the states", "program": "our DFT code", "known_error": "In our tests on 61 crystals, our DFT code and VASP agreed within 0.05 eV on a centre and 1 point on a share nine times in ten, but another choice of orbitals often changes a share by 10 to 60% of itself, and typically moves a centre by 0.1 eV, or by 0.3 for an early metal's d and 0.7 for a metal's p."}, "notes": ["Our DFT code projects the states on free atoms' orbitals, made orthogonal by Löwdin's method, and our own script averages over energy, so counts and shares are approximate.", "A shell's centre is the mean energy of the middle 80% of its filled states, over all its element's atoms, and its marks are the means around their 10% and 90% points. Its count includes its share of the bonds, so a formally empty shell has one too.", "Energies are from the Fermi level, and states are counted down to −17 eV. A shell may have gaps between its marks, so its centre is a mean and needn't be a level. Weight in a distant band can pull a mark far out, and the centre too.", "Densities of states are of both spins, and are converged to about 5%, except beside narrow peaks and in dips. Those at the Fermi level are averaged over about 0.1 eV, so beside a steep edge they take in its tail.", "The rest of the states lies in shells that aren't named, such as most elements' outer s, or in no orbital, as between the atoms. Most metals' empty p shells aren't projected on, so their neighbours' counts and shares take in part of that weight.", "The remaining notes are on the crystal's structure and ground state.", "r²SCAN can give a metal moments that are too large, or that the real one lacks, and can choose the wrong order.", "r²SCAN's large moments on V made several metals' volumes over 5% too large in our tests."], "values": {"filled_shells": {"Ti 3d": {"electrons_per_atom": 2.9, "centre_eV": -1.52, "lower_mark_eV": -3.4, "upper_mark_eV": -0.4}, "V 3d": {"electrons_per_atom": 3.9, "centre_eV": -1.22, "lower_mark_eV": -2.8, "upper_mark_eV": -0.3}, "Al 3p": {"electrons_per_atom": 2.7, "centre_eV": -2.42, "lower_mark_eV": -4.3, "upper_mark_eV": -0.7}}, "states_at_the_fermi_level_per_eV_per_atom": 0.83, "mean_states_per_eV_per_atom_in_ranges_from_the_fermi_level": {"−1.5 to 0 eV": 1.34, "−0.3 to 0 eV": 1.05, "0 to 0.3 eV": 0.64, "0 to 1.5 eV": 0.76}, "shares_at_the_fermi_level_percent": {"V 3d": 63, "Ti 3d": 18, "Al 3p": 9, "the rest": 11}, "states_at_the_fermi_level_per_eV_per_atom_of_its_element": {"Ti 3d": 0.58, "V 3d": 1.04, "Al 3p": 0.29}}, "structure": {"cell": {"a": 6.24}, "sites": [["Ti", "4a", 0, 0, 0], ["V", "4b", 0.5, 0.5, 0.5], ["V", "4c", 0.25, 0.25, 0.25], ["Al", "4d", 0.75, 0.75, 0.75]], "relaxed_in": "r²SCAN", "starting_structure": "a calculated one from the Open Quantum Materials Database"}, "ground_state": {"method": "r²SCAN", "program": "our DFT code", "energy_above_hull_meV_per_atom": 35, "magnetic_order": "ferrimagnetic"}, "notes_on_the_results": {"notes": ["Within 1.5 eV of the Fermi level the density of states, per eV and atom and averaged over about 0.1 eV, is highest (1.92) at −1.10 eV. It stays above half of that from −1.63 to −0.08 eV, which reaches beyond those 1.5 eV. Within 1.5 eV of the Fermi level it is lowest (0.074) at +0.60 eV."]}, "run_times": {"this_property": ["Our DFT code, r²SCAN single point with density of states (4 atoms, 10×10×10 k-mesh, 18×18×18 k-mesh for the density of states, spin-polarised): 42 s on 4 vCPUs (AMD EPYC)."]}}